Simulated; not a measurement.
{"formula": "BaPtIn6", "space_group": "P4/mmm", "property": "relaxed structure and formation energy", "method": {"name": "r²SCAN", "program": "dft", "known_error": "On alloys and other crystals with few anions or none in our tests, it missed measured formation enthalpies by 0.05 eV per atom and volumes by 1.5% on average. Its competing phases and elements may have used one too. Put on one zero, their energies agreed within 0.13 meV per atom in nine of ten, but about one magnetic run in fifty ended in another state."}, "notes": ["A learned potential took the relaxation's first steps, and DFT finished it. No distortion of lower symmetry was looked for, except any that an order of spins or orbitals brings, so the crystal may be unstable against one.", "The values with spin–orbit coupling rest on a further run, with no atom moved. All the others leave it out.", "The hull is built from a list of measured and predicted phases of these elements, in the same method. Most of those were relaxed by a learned potential and then loosely by DFT, which in a few left the potential's cell as it was.", "In our tests the cohesive energies of 22 transition metals missed by 0.4 eV per atom on average, and a compound carries its elements' errors in proportion.", "The states at the Fermi level are averaged over about 0.1 eV.", "A label such as In1 counts that element's sites, in the structure's order.", "The formation energy is relative to bcc Ba, fcc Pt and tetragonal In.", "Our list of phases has no other structure of this formula, so none was compared."], "structure": {"cell": {"a": 4.793, "c": 9.229}, "sites": [["Ba", "1a", 0, 0, 0], ["Pt", "1b", 0, 0, 0.5], ["In", "2h", 0.5, 0.5, 0.1517], ["In", "4i", 0, 0.5, 0.338]], "relaxed_in": "r²SCAN", "before_relaxation": {"source": "a calculated one from the Open Quantum Materials Database", "space_group": "P4/mmm", "cell": {"a": 4.809, "c": 9.28}, "sites": [["Ba", "1a", 0, 0, 0], ["Pt", "1b", 0, 0, 0.5], ["In", "2h", 0.5, 0.5, 0.1507], ["In", "4i", 0, 0.5, 0.3373]]}}, "values": {"formation_energy_eV_per_atom": -0.531, "energy_above_hull_meV_per_atom": 18, "cohesive_energy_eV_per_atom": 3.29, "band_gap_eV": 0.0, "states_at_fermi_level_per_eV_per_atom": 0.31, "unenhanced_sommerfeld_coefficient_mJ_per_K2_per_mol_of_atoms": 0.72, "density_g_per_cm3": 8.0, "volume_Å3_per_atom": 26.5, "magnetic_order": "none", "formation_energy_with_spin_orbit_eV_per_atom": -0.527, "band_gap_with_spin_orbit_eV": 0.0, "states_at_fermi_level_with_spin_orbit_per_eV_per_atom": 0.31, "dimensions_of_bonding": 3, "is_polar": false, "nearest_neighbours_Å": {"In–In": 2.8, "Pt–In": 2.82, "Ba–In": 3.67}, "neighbours": {"Ba": "16 In (8 at 3.67 and 8 at 3.93 Å)", "Pt": "8 In at 2.82 Å [cube]", "In1": "5 In (1 at 2.80 and 4 at 2.95 Å) and 4 Ba at 3.67 Å", "In2": "2 Pt at 2.82 Å, 7 In (2 at 2.95, 1 at 2.99 and 4 at 3.39 Å) and 2 Ba at 3.93 Å"}, "lowest_mixture_of_other_formulas": [{"formula": "BaIn4", "space_group": "I4/mmm", "share_of_atoms": 0.625, "formation_energy_eV_per_atom": -0.513, "structure_is_from": "the Materials Project"}, {"formula": "PtIn2", "space_group": "Fm-3m", "share_of_atoms": 0.375, "formation_energy_eV_per_atom": -0.608, "structure_is_from": "the Materials Project"}], "energy_above_that_mixture_meV_per_atom": 18}, "notes_on_the_results": {"notes": ["The relaxed crystal is itself among the listed phases, one from OQMD.", "No moments survive from a start with parallel spins."]}, "run_times": {"relaxation_and_ground_state": ["The learned potential PET-MAD, first guess at the structure, which DFT may not use (8 atoms): 18 s on 4 vCPUs (Intel Xeon).", "r²SCAN single point, 4 runs (8 atoms): from 7 s (144 k-points, light settings) to 21 s (432 k-points) on 4 vCPUs (AMD EPYC), summing to 52 s.", "r²SCAN relaxation (8 atoms, 192 k-points, 5 steps): 19 s on 4 vCPUs (AMD EPYC).", "r²SCAN single point with band energies (8 atoms, 192 k-points, bands at 123 k-points): 12 s on 16 vCPUs (AMD EPYC).", "r²SCAN single point with density of states (8 atoms, 108 k-points, 864-point k-mesh for the density of states): 22 s on 4 vCPUs (AMD EPYC).", "r²SCAN+SOC single point with density of states (8 atoms, 108 k-points, 864-point k-mesh for the density of states): 25 s on 16 vCPUs (AMD EPYC).", "Together these used 17 vCPU-minutes."]}}